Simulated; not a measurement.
{"fragment": "cyclo[CCCH2CH2CCCHCH]", "formula": "C8H6", "face": "Ir(100)", "about": "Part of a network of reactions for the thermal atomic layer deposition of Ir on itself. The slab was cut from the crystal at rev-vdW-DF2's lattice (a = 3.859 Å), and is 7.7 Å thick, with its lowest 60% of atoms held. In rev-vdW-DF2 its surface energy is 22% above that of the lowest face that was tried, (111). In rev-vdW-DF2's tests of this slab with Cl, CO and an adatom, a finer k-mesh than the energies' moved an energy of adsorption by up to 0.009 eV (0.5%), a wider cell (where the site was the same) by 0.02 eV (0.9%), and more held layers by 0.06 eV (3.3%), where the percentages are of those energies' mean size. This face is as it was cut. A real clean Ir(100) takes on a denser, nearly hexagonal top layer, which many adsorbates undo, and which wasn't calculated.", "method": "Plane-wave PAW DFT. rev-vdW-DF2 made the structures and vibrations, from starts that learned potentials proposed, and r²SCAN+rVV10, optB88-vdW and RPBE are single points on those structures. optB88-vdW is close kin to rev-vdW-DF2, so their agreement shows little, and RPBE has no dispersion, so it binds large fragments too weakly. A star marks what is adsorbed. Each fragment is alone in its cell on a clean face, where a film that grows is crowded and rough. Energies are electronic, with no zero-point energy unless they say so. The slab is Ir80, with its lowest 48 atoms held, in a cell of 1.19 nm² by 25 Å, with a dipole correction. Its k-mesh is 2×2 shifted for structures and 3×3 shifted for energies, which are extrapolated from a Gaussian smearing of 0.2 eV. Each energy had a search for lower electronic states. rev-vdW-DF2's also tested for a magnet, and the other methods have spin only where it found one. Free molecules and solids were relaxed in rev-vdW-DF2 too, in cells and meshes of their own, and each method has one cutoff for them and the slab. Atoms count as bonded within 1.22 times the sum of their covalent radii plus 0.1 Å, and hollows of different stacking aren't told apart. Wavenumbers are with the slab held still, so by the reduced mass the stretch of a bond to one of its atoms is too low, by up to about half where that atom is much the lighter.", "search": "The learned potential PET-MAD relaxed 112 starts, which were made by docking it at random sites. It then tried 96 changes to the lowest. Another learned potential relaxed 144 more starts. DFT relaxed 3 of the proposed structures.", "known_errors": ["Against 9 binding energies of H, O and small molecules on Ru, Rh and Ir, derived from measurements, the mean absolute error was 0.33 eV (29% of the mean size) in rev-vdW-DF2, 0.49 (43%) in r²SCAN+rVV10, 0.33 (29%) in optB88-vdW and 0.29 (25%) in RPBE. In rev-vdW-DF2, all of them were too strong. RPBE's error is mostly that of NH₃ and two alkanes, which it binds too weakly or not at all. In rev-vdW-DF2, 7 differences between them of over 0.2 eV (0.61 on average) were 25% off, and 100% had the right sign. So rev-vdW-DF2 missed our pass mark (0.2 eV and 25%, with differences under 50% off and 85% right in sign). Trends between faces are barely tested. No measured case had a halogen, a precursor or a large ligand, or was on Mo or a compound.", "A random 75 early fragments were searched again, about three times as hard and from another seed. In rev-vdW-DF2 that found a state over 0.1 eV lower (3% of a mean formation energy) in 6 of them, by at most 0.8 eV. The larger ones among them had had about 50 to 65 starts on PET-MAD, where later ones have 112."], "first_starts_that_became_something_else_on_PET-MAD": {"cyclo[CCCCH2CH2CCCH]* + H*": 7, "[C]1[CH2][CH2][C]2[C][CH][CH][C]12*": 3, "[C]1[C][CH]2[CH][C][C]2[CH2][CH2]1*": 2, "cyclo[C(C)CCHC(C)CH2CH2]* + H*": 1, "others": 2}, "formation_energy_eV": {"reaction": "8 CH4(g) → cyclo[CCCH2CH2CCCHCH]* + 13 H2(g)", "rev-vdW-DF2": 6.83, "r²SCAN+rVV10": 7.61, "optB88-vdW": 7.07, "RPBE": 9.72, "range": "2.89 eV, 37% of their mean size (0.78 eV without RPBE)", "signs": "agree"}, "in_rev-vdW-DF2": {"bonded": "C to 2 Ir (×4); C to 1 Ir (×2)", "bonds_to_the_slab_Å": {"C1–Ir(s)": [2.08, 2.16], "C2–Ir(s)": [2.11, 2.11], "C9–Ir(s)": [2.11, 2.11], "C10–Ir(s)": [2.08, 2.16], "C11–Ir(s)": [2.18], "C13–Ir(s)": [2.18]}, "own_bonds_Å": {"C1–C2": 1.45, "C2–C3": 1.52, "C3–C6": 1.59, "C6–C9": 1.52, "C9–C10": 1.45, "C10–C11": 1.46, "C1–C13": 1.46, "C11–C13": 1.44}, "bader_charge_e": -0.63, "bader_charges_e": {"C1": -0.21, "C2": -0.2, "C3": 0.04, "C6": 0.04, "C9": -0.2, "C10": -0.21, "C11": -0.07, "C13": -0.07}, "work_function_eV": {"clean": 5.81, "with_it": 4.82}, "d_band_centre_of_the_bonded_atoms_when_clean_eV": -2.02, "largest_move_of_a_slab_atom_Å": 0.33, "wavenumbers_cm-1": "166 176 210 258 263 349 350 399 403 446 478 559 619 653 660 776 793 832 852 856 887 913 1003 1014 1030 1076 1157 1183 1194 1259 1266 1279 1296 1339 1411 1424 2926 2935 2993 3009 3053 3064", "poses_and_their_eV_above_it_on_the_structures_mesh": [["C to 2 Ir (×4); C to 1 Ir (×2)", 0.0], ["C to 2 Ir (×4)", 0.23], ["C to 2 Ir (×4); C to 1 Ir (×2)", 0.35]], "structure_Å": "C1 0.00 0.00 1.55; C2 -1.44 -0.13 1.58; C3 -2.12 -0.67 2.83; H4 -1.62 -0.29 3.73; H5 -3.17 -0.32 2.86; C6 -2.12 -2.26 2.83; H7 -3.16 -2.61 2.86; H8 -1.61 -2.64 3.73; C9 -1.44 -2.80 1.58; C10 0.00 -2.93 1.55; C11 0.99 -2.19 2.33; H12 1.87 -2.69 2.72; C13 0.99 -0.74 2.33; H14 1.87 -0.23 2.72; Ir(s) 0.94 -1.46 0.27; Ir(s) 0.72 1.29 0.09; Ir(s) -1.97 -1.46 0.03; Ir(s) -2.02 1.24 0.08; Ir(s) -2.02 -4.17 0.08; Ir(s) 0.72 -4.22 0.09"}, "run_times": ["a search for a fragment's poses with the learned potential PET-MAD (94 atoms): 715 s on 16 vCPUs (AMD EPYC).", "relaxations with a learned potential, and not DFT (94 atoms): 19 s on one shared H100.", "rev-vdW-DF2 relaxation of a slab, 4 runs (80 to 94 atoms): 58 to 544 s each on 16 vCPUs (AMD EPYC, Intel Xeon).", "rev-vdW-DF2 single point on a slab, with a search for lower electronic states, 3 runs (80 to 94 atoms): 29 to 641 s each on 16 vCPUs (AMD EPYC).", "r²SCAN+rVV10 single point on a slab, with a search for lower electronic states, 2 runs (80 to 94 atoms): 193 to 264 s each on 16 vCPUs (AMD EPYC).", "optB88-vdW single point on a slab, with a search for lower electronic states, 2 runs (80 to 94 atoms): 49 to 97 s each on 16 vCPUs (AMD EPYC).", "RPBE single point on a slab, with a search for lower electronic states, 2 runs (80 to 94 atoms): 56 to 88 s each on 16 vCPUs (AMD EPYC).", "rev-vdW-DF2 force constants of an adsorbate by finite differences in the DFT code, 3 runs (94 atoms): 871 to 1,696 s each on 16 vCPUs (AMD EPYC, Intel Xeon)."]}